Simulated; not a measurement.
{"formula": "RbNpO4", "space_group": "P2_1/c", "property": "Bader charges", "method": {"name": "r²SCAN, with Bader's analysis of the density", "program": "our DFT code", "known_error": "In our tests on over 100 crystals, our DFT code's and VASP's mean charges of an element differed by 0.01 e in the median, and by about 0.3 e at most, in perchlorates, where our DFT code's match a calculation with all the electrons."}, "notes": ["Sites are numbered by element in the order of the structure's list, and are given only where an element's atoms differ by 0.05 e or more.", "A Bader charge is not an oxidation state: in a salt it's usually smaller, and in an alloy it also counts how the atoms share the space.", "Our own script averages the atoms' charges, and gives any maximum of the density on a bond between two like atoms of a non-metal or metalloid to those atoms.", "The values leave out spin–orbit coupling.", "The remaining notes are on the crystal's structure and ground state.", "Where empty 5f levels set the gap, that in r²SCAN can be far narrower than a hybrid functional's, and we haven't tested it against measurement.", "With spin–orbit coupling a gap in r²SCAN is usually too narrow, so it needn't be nearer the real one than the gap without."], "structure": {"cell": {"a": 6.273, "b": 5.939, "c": 5.615, "beta": 91.84}, "sites": [["Rb", "2a", 0, 0, 0], ["Np", "2d", 0.5, 0, 0.5], ["O", "4e", 0.2228, 0.0892, 0.5247], ["O", "4e", 0.4172, 0.6796, 0.7207]], "relaxed_in": "r²SCAN", "starting_structure": "a calculated one from the Alexandria database"}, "values": {"mean_charges_e": {"Rb": 0.9, "Np": 2.95, "O": -0.96}, "charges_of_unlike_sites_e": {"O1": -0.92, "O2": -1.01}, "mean_basin_volumes_Å3": {"Rb": 26.4, "Np": 13.8, "O": 16.1}}, "ground_state": {"method": "r²SCAN", "program": "our DFT code", "energy_above_hull_meV_per_atom": 26, "magnetic_order": "none"}, "notes_on_the_results": {"notes": ["The remaining notes are on the crystal's structure and ground state.", "Another structure of this formula, one built by analogy with a form of BaNpO₄, in space group P2_1/c too but with its atoms arranged differently, lies 16 meV per atom below the crystal."]}, "run_times": {"this_property": ["Our DFT code, r²SCAN single point with Bader charges (12 atoms, 200 k-points): 25 s on 4 vCPUs (AMD EPYC)."]}}